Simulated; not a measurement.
{"material": "Au₅Sn on AlN(10-10)", "family": "contacts to nitride semiconductors", "design": {"semiconductor": "AlN", "face": "(10-10)", "contact": "Au5Sn"}, "name": "Au₅Sn on AlN(10-10)", "semiconductor": "AlN", "semiconductor_face": "(10-10)", "contact": "Au5Sn", "contact_structure": "relaxed from COD 1510571", "contact_space_group": "R32", "spin": "none, so any magnetic order is left out", "terminating_element": null, "segregated_element": null, "method": "Periodic cells of alternating semiconductor and contact, each with two interfaces and its own orientation of the contact, which takes the strain. The learned potential PET-MAD chose each cell's endings and arrangement. Our DFT code then relaxed all but the semiconductor's middle in r²SCAN (PAW, 480 eV). A barrier joins r²SCAN's Fermi level to the bulk's HSE06 band edges through the electrostatic potential in that middle, with spin–orbit coupling in the valence edge. It and the interface energy are means of the cell's two interfaces. The interface energy is against the bulk semiconductor and the strained contact, whose strain energy is the learned potential's, at the chemical potentials given, which are in the middle of any range that is left free, and against the pure element for any added atoms. That with no reservoir has each cell at the potentials that favour it least, of those that the two crystals allow. A relaxation has settled once its forces are under 0.12 eV/Å and the next step promises under 0.03 eV, or once they are under 0.35 eV/Å and two steps have gained under 0.03 eV.", "check_against_measurements": {"summary": "This method failed its comparison with measurements on such contacts. Against published electron barriers of 13 contacts on GaN and AlN, it was 1.16 eV off (root mean square), though studies of n-type and p-type layers differ by more than that among themselves. Within one study, the difference between two contacts was 1.00 eV off, which is worse than the 0.42 eV of predicting none. AlGaN₂, BN, most compounds and interface energies are unchecked. That comparison came before the search was made to favour stoichiometric faces, and a rerun of most of its cases was still worse than predicting none. The calculated gaps of GaN and AlN are 3.15 and 5.61 eV, against a measured 3.43 (Liu et al., MRS Proceedings) and 6.02 (Physical Review B 82, 075208, 2010). So these values are this method's, and aren't known to be a real contact's.", "properties": {}}, "notes": ["every interface is clean and at 0 K; the search lets the outer 3 to 4 Å of each crystal mix, which for a reactive metal can take up most or all of the contact, as that may be only 11 Å thick", "the search is short and can miss the lowest arrangement, and the barriers have no image lowering or band bending", "the k-mesh is shifted to leave out the zone's centre, so states at a band's very edge aren't sampled; a negative barrier means that the Fermi level lies in the band, and its size is rough", "VASP supplied the band edges' small steps from the k-mesh to the true extrema, and the spin–orbit shift", "in choosing the cells, any more or less N than a stoichiometric face has was priced at whichever end of the semiconductor's range of chemical potentials favours it least"], "electron_barrier_eV": 2.89, "hole_barrier_eV": 2.72, "hse06_band_gap_eV": 5.61, "interface_energy_J_per_m2": 1.58, "interface_energy_with_no_reservoir_J_per_m2": 1.62, "values_are": "means over the cells", "cells_without_a_result": 0, "barrier_standard_error_eV": 0.14, "barrier_standard_error_is": "from the 0.27 eV by which such a contact's cells usually scatter", "chemical_potentials_against_the_elements_eV": {"Al": -1.63, "N": -1.63, "Au": -0.02, "Sn": -0.09}, "cells": [{"contact_face": "(0001)", "contact_strains_percent": [5.0, -3.0], "area_angstrom2": 46.3, "formula": "Al54Au31N54Sn10", "electron_barrier_eV": 2.97, "hole_barrier_eV": 2.63, "interface_energy_J_per_m2": 1.58, "rough_electron_barriers_at_the_semiconductors_upper_and_lower_faces_from_the_field_in_its_middle_eV": [3.19, 2.76], "k_mesh": [6, 4, 1], "largest_force_eV_per_angstrom": 0.072, "relaxation_settled": true, "thickest_mixed_layer_angstrom": 0.0, "contact_atoms": 41, "contact_atoms_over_3.6_angstrom_from_the_semiconductors": 29, "structure_from_the_learned_potential": {"lattice_angstrom": [[0.0, 4.974, 0.0], [-9.318, 0.0, 0.0], [-0.182, 0.866, 41.92]], "species": ["Au", "Au", "Au", "Au", "Au", "Au", "Au", "Au", "Sn", "Sn", "Sn", "Al", "Al", "Al", "N", "N", "N", "N", "Al", "N", "N", "Al", "Al", "N", "Al", "N", "N", "Al", "Al", "N", "N", "N", "Al", "Al", "Al", "Al", "N", "Al", "N", "Al", "N", "Al", "N", "Al", "N", "Al", "N", "Al", "N", "Al", "N", "Al", "N", "Al", "N", "Al", "N", "Al", "N", "Al", "N", "Al", "N", "Al", "N", "Al", "N", "Al", "N", "Al", "N", "Al", "N", "Al", "N", "Al", "N", "Al", "N", "Al", "N", "Al", "N", "Al", "N", "Al", "N", "Al", "N", "Al", "N", "Al", "N", "Al", "N", "Al", "Al", "Al", "N", "N", "N", "N", "N", "Al", "Al", "N", "Al", "Al", "Al", "N", "Al", "N", "N", "N", "N", "Al", "N", "Al", "Al", "Au", "Au", "Sn", "Au", "Au", "Sn", "Sn", "Au", "Au", "Au", "Au", "Au", "Au", "Au", "Sn", "Sn", "Au", "Au", "Au", "Au", "Au", "Au", "Au", "Au", "Au", "Au", "Sn", "Sn", "Au", "Au"], "cartesian_positions_angstrom": [[-7.783, 1.86, -16.02], [-4.699, 1.895, -16.003], [-3.083, 4.4, -15.839], [-0.069, 4.31, -15.819], [-6.205, 4.387, -15.885], [-1.563, 0.366, -13.56], [-7.769, 0.335, -13.515], [-4.666, 0.349, -13.493], [-3.098, 2.758, -13.42], [-0.01, 2.734, -13.415], [-6.216, 2.776, -13.356], [-9.309, 4.972, -11.221], [-3.119, 4.973, -11.213], [-6.214, 4.976, -11.197], [-9.319, 3.092, -11.211], [-3.11, 3.094, -11.207], [-6.215, 3.097, -11.171], [-1.554, 0.603, -10.339], [-1.555, 2.496, -10.33], [-7.769, 0.607, -10.312], [-4.66, 0.607, -10.309], [-7.77, 2.496, -10.313], [-4.657, 2.496, -10.312], [-1.554, 3.082, -8.54], [-1.554, 4.978, -8.509], [-7.768, 3.085, -8.528], [-4.658, 3.085, -8.527], [-7.767, 4.978, -8.496], [-4.659, 4.978, -8.494], [-0.005, 0.6, -7.63], [-3.103, 0.6, -7.63], [-6.214, 0.6, -7.625], [-3.104, 2.498, -7.62], [-0.003, 2.498, -7.62], [-6.213, 2.498, -7.618], [-6.212, 0.013, -5.819], [-6.212, 3.088, -5.836], [-3.105, 0.013, -5.821], [-3.105, 3.088, -5.838], [-0.001, 0.013, -5.822], [-0.001, 3.088, -5.838], [-7.765, 2.501, -4.931], [-7.765, 0.602, -4.931], [-4.659, 2.501, -4.931], [-4.659, 0.602, -4.931], [-1.553, 2.501, -4.931], [-1.553, 0.602, -4.931], [-4.659, 0.014, -3.138], [-4.659, 3.089, -3.138], [-1.553, 0.014, -3.138], [-1.553, 3.089, -3.138], [-7.765, 0.014, -3.138], [-7.765, 3.089, -3.138], [-6.212, 2.501, -2.242], [-6.212, 0.602, -2.242], [-3.106, 2.501, -2.242], [-3.106, 0.602, -2.242], [0.0, 2.501, -2.242], [0.0, 0.602, -2.242], [-3.106, 0.014, -0.448], [-3.106, 3.089, -0.448], [0.0, 0.014, -0.448], [0.0, 3.089, -0.448], [-6.212, 0.014, -0.448], [-6.212, 3.089, -0.448], [-4.659, 2.501, 0.448], [-4.659, 0.602, 0.448], [-1.553, 2.501, 0.448], [-1.553, 0.602, 0.448], [-7.765, 2.501, 0.448], [-7.765, 0.602, 0.448], [-1.553, 0.014, 2.242], [-1.553, 3.089, 2.242], [-7.765, 0.014, 2.242], [-7.765, 3.089, 2.242], [-4.659, 0.014, 2.242], [-4.659, 3.089, 2.242], [-3.106, 2.501, 3.138], [-3.106, 0.602, 3.138], [0.0, 2.501, 3.138], [0.0, 0.602, 3.138], [-6.212, 2.501, 3.138], [-6.212, 0.602, 3.138], [0.0, 0.014, 4.931], [0.0, 3.089, 4.931], [-6.212, 0.014, 4.931], [-6.212, 3.089, 4.931], [-3.106, 0.014, 4.931], [-3.106, 3.089, 4.931], [-1.552, 2.502, 5.824], [-1.555, 0.604, 5.83], [-7.765, 2.502, 5.827], [-7.764, 0.604, 5.83], [-4.659, 2.501, 5.825], [-4.657, 0.603, 5.832], [-1.555, 4.992, 7.614], [-7.758, 4.992, 7.616], [-4.652, 4.99, 7.619], [-1.553, 3.092, 7.629], [-4.659, 3.089, 7.631], [-7.767, 3.092, 7.634], [-0.002, 0.605, 8.504], [-6.202, 0.6, 8.515], [-3.105, 2.496, 8.501], [-6.215, 2.493, 8.511], [-3.1, 0.602, 8.534], [-0.002, 2.498, 8.513], [-9.305, 4.995, 10.284], [-6.188, 4.992, 10.314], [-3.111, 3.101, 10.322], [-3.104, 4.995, 10.337], [-6.218, 3.093, 10.334], [-0.018, 3.105, 10.347], [-7.752, 0.644, 11.092], [-1.527, 0.628, 11.166], [-4.664, 2.485, 11.169], [-4.645, 0.628, 11.19], [-1.577, 2.5, 11.188], [-7.778, 2.498, 11.225], [-7.792, 4.611, 13.035], [-4.794, 4.324, 13.119], [-1.274, 0.362, 13.318], [-2.101, 2.864, 13.791], [-8.336, 2.16, 13.923], [-5.005, 1.94, 14.305], [-7.884, 4.418, 15.773], [-4.751, 4.279, 16.198], [-1.724, 4.191, 16.41], [-3.098, 1.713, 16.314], [-0.191, 1.731, 16.535], [-6.579, 1.96, 16.551], [-1.795, 0.959, 18.829], [-6.372, 3.502, 18.916], [-0.149, 3.489, 18.846], [-4.826, 0.962, 18.685], [-7.922, 0.996, 18.939], [-3.349, 3.45, 18.847], [-0.206, 0.258, 21.232], [-4.729, 2.733, 21.314], [-6.264, 0.27, 21.206], [-1.69, 2.698, 21.226], [-7.89, 2.752, 21.311], [-3.211, 0.212, 21.281], [-0.216, 3.565, 23.659], [-4.764, 1.001, 23.615], [-7.966, 0.999, 23.632], [-3.132, 3.501, 23.793], [-6.36, 3.566, 23.599], [-1.687, 1.097, 23.814]]}, "structure_relaxed_in_r2scan": {"lattice_angstrom": [[0.0, 4.974, 0.0], [-9.318, 0.0, 0.0], [-0.15, 0.886, 41.922]], "species": ["Au", "Au", "Au", "Au", "Au", "Au", "Au", "Au", "Sn", "Sn", "Sn", "Al", "Al", "Al", "N", "N", "N", "N", "Al", "N", "N", "Al", "Al", "N", "Al", "N", "N", "Al", "Al", "N", "N", "N", "Al", "Al", "Al", "Al", "N", "Al", "N", "Al", "N", "Al", "N", "Al", "N", "Al", "N", "Al", "N", "Al", "N", "Al", "N", "Al", "N", "Al", "N", "Al", "N", "Al", "N", "Al", "N", "Al", "N", "Al", "N", "Al", "N", "Al", "N", "Al", "N", "Al", "N", "Al", "N", "Al", "N", "Al", "N", "Al", "N", "Al", "N", "Al", "N", "Al", "N", "Al", "N", "Al", "N", "Al", "N", "Al", "Al", "Al", "N", "N", "N", "N", "N", "Al", "Al", "N", "Al", "Al", "Al", "N", "Al", "N", "N", "N", "N", "Al", "N", "Al", "Al", "Au", "Au", "Sn", "Au", "Au", "Sn", "Sn", "Au", "Au", "Au", "Au", "Au", "Au", "Au", "Sn", "Sn", "Au", "Au", "Au", "Au", "Au", "Au", "Au", "Au", "Au", "Au", "Sn", "Sn", "Au", "Au"], "cartesian_positions_angstrom": [[-7.789, 1.845, -16.077], [-4.65, 1.863, -16.038], [-3.063, 4.366, -15.923], [-0.085, 4.349, -15.889], [-6.198, 4.377, -15.879], [-1.583, 0.361, -13.59], [-7.787, 0.345, -13.524], [-4.655, 0.352, -13.482], [-3.102, 2.788, -13.458], [-0.018, 2.761, -13.443], [-6.219, 2.802, -13.376], [-9.294, 4.977, -11.224], [-3.128, 4.977, -11.217], [-6.21, 4.987, -11.201], [-9.318, 3.098, -11.212], [-3.108, 3.099, -11.206], [-6.213, 3.11, -11.164], [-1.55, 0.607, -10.337], [-1.555, 2.5, -10.346], [-7.763, 0.617, -10.294], [-4.66, 0.618, -10.287], [-7.77, 2.504, -10.323], [-4.654, 2.505, -10.322], [-1.552, 3.087, -8.537], [-1.552, 4.984, -8.528], [-7.768, 3.091, -8.52], [-4.657, 3.091, -8.517], [-7.764, 4.986, -8.505], [-4.659, 4.986, -8.502], [-0.005, 0.602, -7.624], [-3.1, 0.602, -7.623], [-6.213, 0.604, -7.614], [-3.102, 2.502, -7.629], [-0.004, 2.502, -7.628], [-6.212, 2.503, -7.625], [-6.212, 0.013, -5.824], [-6.212, 3.089, -5.828], [-3.104, 0.014, -5.829], [-3.105, 3.088, -5.831], [-0.002, 0.014, -5.829], [-0.001, 3.088, -5.831], [-7.765, 2.501, -4.931], [-7.765, 0.602, -4.931], [-4.659, 2.501, -4.931], [-4.659, 0.602, -4.931], [-1.553, 2.501, -4.931], [-1.553, 0.602, -4.931], [-4.659, 0.014, -3.138], [-4.659, 3.089, -3.138], [-1.553, 0.014, -3.138], [-1.553, 3.089, -3.138], [-7.765, 0.014, -3.138], [-7.765, 3.089, -3.138], [-6.212, 2.501, -2.242], [-6.212, 0.602, -2.242], [-3.106, 2.501, -2.242], [-3.106, 0.602, -2.242], [0.0, 2.501, -2.242], [0.0, 0.602, -2.242], [-3.106, 0.014, -0.448], [-3.106, 3.089, -0.448], [0.0, 0.014, -0.448], [0.0, 3.089, -0.448], [-6.212, 0.014, -0.448], [-6.212, 3.089, -0.448], [-4.659, 2.501, 0.448], [-4.659, 0.602, 0.448], [-1.553, 2.501, 0.448], [-1.553, 0.602, 0.448], [-7.765, 2.501, 0.448], [-7.765, 0.602, 0.448], [-1.553, 0.014, 2.242], [-1.553, 3.089, 2.242], [-7.765, 0.014, 2.242], [-7.765, 3.089, 2.242], [-4.659, 0.014, 2.242], [-4.659, 3.089, 2.242], [-3.106, 2.501, 3.138], [-3.106, 0.602, 3.138], [0.0, 2.501, 3.138], [0.0, 0.602, 3.138], [-6.212, 2.501, 3.138], [-6.212, 0.602, 3.138], [0.0, 0.014, 4.931], [0.0, 3.089, 4.931], [-6.212, 0.014, 4.931], [-6.212, 3.089, 4.931], [-3.106, 0.014, 4.931], [-3.106, 3.089, 4.931], [-1.554, 2.5, 5.83], [-1.555, 0.603, 5.822], [-7.766, 2.501, 5.834], [-7.764, 0.602, 5.823], [-4.66, 2.5, 5.832], [-4.657, 0.602, 5.824], [-1.563, 4.991, 7.619], [-7.765, 4.992, 7.623], [-4.658, 4.989, 7.623], [-1.562, 3.092, 7.623], [-4.669, 3.089, 7.626], [-7.775, 3.09, 7.63], [-0.011, 0.609, 8.49], [-6.206, 0.6, 8.501], [-3.116, 2.499, 8.515], [-6.224, 2.493, 8.528], [-3.107, 0.604, 8.522], [-0.012, 2.502, 8.525], [-9.32, 5.002, 10.286], [-6.199, 4.996, 10.317], [-3.13, 3.106, 10.313], [-3.118, 5.0, 10.342], [-6.238, 3.095, 10.334], [-0.036, 3.114, 10.335], [-7.764, 0.652, 11.051], [-1.54, 0.641, 11.152], [-4.68, 2.49, 11.195], [-4.66, 0.632, 11.181], [-1.595, 2.509, 11.191], [-7.803, 2.497, 11.228], [-7.766, 4.736, 13.056], [-4.797, 4.31, 13.101], [-1.329, 0.395, 13.332], [-2.165, 2.903, 13.758], [-8.565, 2.278, 13.804], [-4.858, 1.927, 14.369], [-7.784, 4.385, 15.734], [-4.658, 4.335, 16.134], [-1.516, 4.141, 16.425], [-2.919, 1.706, 16.313], [-0.036, 1.656, 16.56], [-6.512, 2.025, 16.542], [-1.795, 0.913, 18.809], [-6.384, 3.445, 19.01], [-0.063, 3.453, 18.87], [-4.809, 0.908, 18.652], [-7.872, 0.963, 18.97], [-3.415, 3.418, 18.783], [-0.207, 0.23, 21.21], [-4.698, 2.794, 21.334], [-6.222, 0.301, 21.222], [-1.664, 2.697, 21.14], [-7.9, 2.709, 21.383], [-3.206, 0.254, 21.24], [-0.236, 3.609, 23.625], [-4.728, 1.034, 23.59], [-7.938, 0.987, 23.624], [-3.119, 3.523, 23.706], [-6.348, 3.614, 23.609], [-1.68, 1.148, 23.723]]}}, {"contact_face": "(11-20)", "contact_strains_percent": [5.0, 2.5], "area_angstrom2": 46.3, "formula": "Al54Au29N54Sn8", "electron_barrier_eV": 2.8, "hole_barrier_eV": 2.8, "interface_energy_J_per_m2": 1.58, "k_mesh": [6, 4, 1], "largest_force_eV_per_angstrom": 0.071, "relaxation_settled": true, "thickest_mixed_layer_angstrom": 0.0, "contact_atoms": 37, "contact_atoms_over_3.6_angstrom_from_the_semiconductors": 25, "structure_from_the_learned_potential": {"lattice_angstrom": [[3.106, 4.974, 0.0], [-6.212, 4.974, 0.0], [-1.668, -2.131, 40.216]], "species": ["Au", "Au", "Au", "Sn", "Au", "Au", "Au", "Au", "Au", "Au", "Sn", "Sn", "Au", "Al", "Al", "N", "Al", "N", "N", "Al", "N", "N", "N", "Al", "Al", "N", "Al", "Al", "Al", "N", "N", "N", "N", "N", "Al", "Al", "Al", "Al", "N", "Al", "N", "Al", "N", "Al", "N", "Al", "N", "Al", "N", "Al", "N", "Al", "N", "Al", "N", "Al", "N", "Al", "N", "Al", "N", "Al", "N", "Al", "N", "Al", "N", "Al", "N", "Al", "N", "Al", "N", "Al", "N", "Al", "N", "Al", "N", "Al", "N", "Al", "N", "Al", "N", "Al", "N", "Al", "N", "Al", "N", "Al", "N", "Al", "N", "Al", "N", "Al", "Al", "Al", "N", "N", "N", "N", "N", "Al", "N", "Al", "Al", "Al", "Al", "N", "Al", "N", "N", "N", "N", "N", "Al", "Al", "Al", "Au", "Sn", "Sn", "Au", "Au", "Au", "Au", "Au", "Au", "Au", "Au", "Sn", "Au", "Au", "Au", "Sn", "Au", "Au", "Au", "Au", "Au", "Sn", "Au", "Au"], "cartesian_positions_angstrom": [[-5.044, 6.284, -17.434], [-1.211, 6.06, -17.236], [1.56, 5.938, -16.517], [-3.008, 8.685, -16.194], [-3.004, 3.381, -16.26], [-0.104, 3.582, -16.181], [-3.256, 6.006, -15.426], [-5.187, 4.898, -13.7], [-1.263, 5.014, -13.724], [1.465, 5.537, -13.546], [-3.291, 2.812, -13.4], [0.268, 2.688, -13.377], [-3.128, 7.07, -13.001], [0.001, 4.957, -11.223], [-3.123, 9.903, -11.213], [-3.112, 3.152, -11.212], [-3.099, 5.034, -11.2], [0.012, 3.085, -11.203], [-3.119, 8.06, -11.065], [-1.558, 2.502, -10.354], [1.541, 5.583, -10.343], [-4.679, 5.567, -10.332], [-1.527, 5.587, -10.33], [-1.534, 7.486, -10.296], [-4.679, 7.453, -10.279], [-1.554, 3.081, -8.552], [1.549, 4.981, -8.509], [-4.662, 4.974, -8.503], [-1.549, 4.978, -8.508], [-1.542, 8.058, -8.511], [1.54, 3.086, -8.507], [-3.105, 5.575, -7.634], [-0.005, 0.599, -7.63], [0.0, 5.574, -7.628], [-3.106, 7.475, -7.617], [-0.01, 2.498, -7.616], [0.007, 7.473, -7.616], [-3.105, 4.988, -5.824], [-3.103, 3.09, -5.834], [-0.001, 0.013, -5.822], [-3.106, 8.061, -5.833], [0.0, 4.987, -5.822], [-0.004, 3.088, -5.834], [-1.553, 7.475, -4.931], [-1.553, 5.576, -4.931], [1.553, 2.501, -4.931], [-4.659, 5.576, -4.931], [-1.553, 2.501, -4.931], [1.553, 5.576, -4.931], [-1.553, 4.988, -3.138], [-1.553, 3.089, -3.138], [-4.659, 4.988, -3.138], [-1.553, 8.062, -3.138], [1.553, 4.988, -3.138], [1.553, 3.089, -3.138], [-3.106, 2.501, -2.242], [0.0, 5.576, -2.242], [-3.106, 7.475, -2.242], [-3.106, 5.576, -2.242], [0.0, 2.501, -2.242], [0.0, 0.602, -2.242], [0.0, 4.988, -0.448], [0.0, 3.089, -0.448], [-3.106, 4.988, -0.448], [-3.106, 3.089, -0.448], [0.0, 0.014, -0.448], [-3.106, 8.062, -0.448], [-1.553, 2.501, 0.448], [1.553, 5.576, 0.448], [-1.553, 7.475, 0.448], [-1.553, 5.576, 0.448], [1.553, 2.501, 0.448], [-4.659, 5.576, 0.448], [1.553, 4.988, 2.242], [1.553, 3.089, 2.242], [-1.553, 4.988, 2.242], [-1.553, 3.089, 2.242], [-4.659, 4.988, 2.242], [-1.553, 8.062, 2.242], [0.0, 2.501, 3.138], [0.0, 0.602, 3.138], [-3.106, 2.501, 3.138], [0.0, 5.576, 3.138], [-3.106, 7.475, 3.138], [-3.106, 5.576, 3.138], [0.0, 0.014, 4.931], [-3.106, 8.062, 4.931], [0.0, 4.988, 4.931], [0.0, 3.089, 4.931], [-3.106, 4.988, 4.931], [-3.106, 3.089, 4.931], [1.553, 2.501, 5.823], [-4.662, 5.576, 5.832], [-1.552, 2.502, 5.825], [1.555, 5.578, 5.832], [-1.552, 7.474, 5.822], [-1.553, 5.576, 5.831], [-1.552, 4.989, 7.616], [-4.665, 4.986, 7.615], [1.559, 4.988, 7.615], [-1.551, 8.061, 7.629], [1.556, 3.089, 7.63], [-1.55, 3.089, 7.636], [-3.115, 5.573, 8.507], [0.009, 5.572, 8.511], [-3.102, 7.467, 8.505], [-0.001, 0.601, 8.539], [0.001, 7.464, 8.51], [0.005, 2.495, 8.512], [-3.116, 4.972, 10.285], [0.009, 5.0, 10.299], [-3.102, 8.077, 10.328], [-3.11, 9.964, 10.335], [-3.111, 3.088, 10.338], [0.023, 3.104, 10.342], [-1.564, 5.584, 11.078], [-4.653, 5.583, 11.177], [1.546, 5.625, 11.19], [-4.639, 7.457, 11.202], [-1.56, 7.426, 11.226], [-1.544, 2.54, 11.22], [-1.593, 4.78, 13.124], [1.354, 5.364, 13.367], [-4.448, 5.331, 13.356], [-3.237, 7.916, 13.538], [-3.506, 2.612, 13.654], [0.051, 2.548, 13.742], [-1.705, 3.96, 15.673], [1.505, 3.904, 15.939], [-4.912, 4.02, 15.868], [-3.22, 6.394, 16.378], [-0.148, 1.525, 16.517], [-0.222, 6.448, 16.438], [-3.169, 9.118, 18.335], [-3.236, 4.013, 18.156], [-0.289, 4.025, 18.102], [-4.728, 6.545, 18.982], [-1.746, 6.64, 18.982], [-1.74, 1.542, 18.982], [-1.678, 4.094, 20.528], [1.188, 4.062, 20.48], [-4.746, 4.049, 20.748], [-0.146, 6.492, 21.47], [-0.118, 1.713, 21.521], [-3.273, 6.505, 21.55]]}, "structure_relaxed_in_r2scan": {"lattice_angstrom": [[3.106, 4.974, 0.0], [-6.212, 4.974, 0.0], [-1.669, -2.427, 40.507]], "species": ["Au", "Au", "Au", "Sn", "Au", "Au", "Au", "Au", "Au", "Au", "Sn", "Sn", "Au", "Al", "Al", "N", "Al", "N", "N", "Al", "N", "N", "N", "Al", "Al", "N", "Al", "Al", "Al", "N", "N", "N", "N", "N", "Al", "Al", "Al", "Al", "N", "Al", "N", "Al", "N", "Al", "N", "Al", "N", "Al", "N", "Al", "N", "Al", "N", "Al", "N", "Al", "N", "Al", "N", "Al", "N", "Al", "N", "Al", "N", "Al", "N", "Al", "N", "Al", "N", "Al", "N", "Al", "N", "Al", "N", "Al", "N", "Al", "N", "Al", "N", "Al", "N", "Al", "N", "Al", "N", "Al", "N", "Al", "N", "Al", "N", "Al", "N", "Al", "Al", "Al", "N", "N", "N", "N", "N", "Al", "N", "Al", "Al", "Al", "Al", "N", "Al", "N", "N", "N", "N", "N", "Al", "Al", "Al", "Au", "Sn", "Sn", "Au", "Au", "Au", "Au", "Au", "Au", "Au", "Au", "Sn", "Au", "Au", "Au", "Sn", "Au", "Au", "Au", "Au", "Au", "Sn", "Au", "Au"], "cartesian_positions_angstrom": [[-5.085, 6.492, -17.485], [-1.028, 5.871, -16.974], [1.795, 5.625, -16.536], [-2.478, 8.554, -16.623], [-2.736, 3.193, -16.368], [0.019, 3.501, -16.004], [-3.335, 5.875, -15.45], [-5.237, 4.742, -13.687], [-1.196, 5.082, -13.734], [1.541, 5.628, -13.593], [-3.302, 2.831, -13.396], [0.382, 2.648, -13.386], [-3.13, 7.022, -13.021], [-0.025, 4.957, -11.234], [-3.138, 9.871, -11.224], [-3.117, 3.174, -11.197], [-3.113, 5.052, -11.172], [0.014, 3.088, -11.211], [-3.13, 8.034, -11.034], [-1.561, 2.504, -10.37], [1.528, 5.581, -10.346], [-4.706, 5.565, -10.317], [-1.533, 5.594, -10.306], [-1.538, 7.492, -10.294], [-4.693, 7.452, -10.276], [-1.557, 3.081, -8.544], [1.54, 4.984, -8.526], [-4.672, 4.976, -8.51], [-1.552, 4.98, -8.514], [-1.545, 8.062, -8.492], [1.532, 3.089, -8.492], [-3.111, 5.574, -7.631], [-0.013, 0.598, -7.626], [-0.003, 5.574, -7.621], [-3.112, 7.475, -7.622], [-0.016, 2.498, -7.619], [0.005, 7.473, -7.621], [-3.106, 4.988, -5.83], [-3.102, 3.089, -5.828], [-0.003, 0.012, -5.828], [-3.106, 8.06, -5.826], [0.0, 4.986, -5.826], [-0.004, 3.087, -5.826], [-1.553, 7.475, -4.931], [-1.553, 5.576, -4.931], [1.553, 2.501, -4.931], [-4.659, 5.576, -4.931], [-1.553, 2.501, -4.931], [1.553, 5.576, -4.931], [-1.553, 4.988, -3.138], [-1.553, 3.089, -3.138], [-4.659, 4.988, -3.138], [-1.553, 8.062, -3.138], [1.553, 4.988, -3.138], [1.553, 3.089, -3.138], [-3.106, 2.501, -2.242], [0.0, 5.576, -2.242], [-3.106, 7.475, -2.242], [-3.106, 5.576, -2.242], [0.0, 2.501, -2.242], [0.0, 0.602, -2.242], [0.0, 4.988, -0.448], [0.0, 3.089, -0.448], [-3.106, 4.988, -0.448], [-3.106, 3.089, -0.448], [0.0, 0.014, -0.448], [-3.106, 8.062, -0.448], [-1.553, 2.501, 0.448], [1.553, 5.576, 0.448], [-1.553, 7.475, 0.448], [-1.553, 5.576, 0.448], [1.553, 2.501, 0.448], [-4.659, 5.576, 0.448], [1.553, 4.988, 2.242], [1.553, 3.089, 2.242], [-1.553, 4.988, 2.242], [-1.553, 3.089, 2.242], [-4.659, 4.988, 2.242], [-1.553, 8.062, 2.242], [0.0, 2.501, 3.138], [0.0, 0.602, 3.138], [-3.106, 2.501, 3.138], [0.0, 5.576, 3.138], [-3.106, 7.475, 3.138], [-3.106, 5.576, 3.138], [0.0, 0.014, 4.931], [-3.106, 8.062, 4.931], [0.0, 4.988, 4.931], [0.0, 3.089, 4.931], [-3.106, 4.988, 4.931], [-3.106, 3.089, 4.931], [1.553, 2.5, 5.831], [-4.66, 5.575, 5.826], [-1.551, 2.5, 5.831], [1.554, 5.574, 5.825], [-1.55, 7.472, 5.825], [-1.554, 5.573, 5.824], [-1.556, 4.985, 7.62], [-4.659, 4.985, 7.62], [1.56, 4.987, 7.62], [-1.538, 8.058, 7.617], [1.562, 3.087, 7.63], [-1.541, 3.085, 7.631], [-3.112, 5.567, 8.511], [0.003, 5.568, 8.498], [-3.086, 7.462, 8.504], [0.002, 0.605, 8.518], [0.012, 7.466, 8.521], [0.012, 2.496, 8.53], [-3.111, 4.977, 10.324], [-0.019, 4.979, 10.29], [-3.048, 8.086, 10.283], [-3.103, 9.969, 10.32], [-3.07, 3.088, 10.326], [0.029, 3.084, 10.357], [-1.563, 5.6, 11.093], [-4.663, 5.61, 11.176], [1.525, 5.561, 11.157], [-4.572, 7.476, 11.178], [-1.52, 7.438, 11.21], [-1.53, 2.467, 11.241], [-1.7, 5.124, 13.276], [1.166, 5.003, 13.286], [-4.743, 5.392, 13.397], [-3.334, 7.849, 13.55], [-3.548, 2.835, 13.58], [-0.653, 2.411, 13.768], [-1.47, 4.384, 15.84], [1.332, 3.876, 16.183], [-5.183, 3.689, 16.256], [-3.599, 6.162, 16.026], [-0.287, 1.332, 16.525], [0.037, 6.773, 16.45], [-2.896, 9.922, 19.158], [-3.332, 4.376, 18.43], [-0.514, 4.046, 18.416], [-4.517, 7.182, 18.534], [-1.768, 6.888, 18.664], [-2.057, 1.592, 19.08], [-1.782, 3.877, 20.878], [1.034, 4.109, 20.749], [-4.462, 4.402, 21.415], [-0.422, 6.498, 21.598], [-0.171, 1.58, 21.577], [-3.147, 6.951, 21.182]]}}, {"contact_face": "(01-12)", "contact_strains_percent": [6.6, -0.4], "area_angstrom2": 61.8, "formula": "Al72Au40N72Sn11", "electron_barrier_eV": 2.86, "hole_barrier_eV": 2.75, "interface_energy_J_per_m2": 1.56, "rough_electron_barriers_at_the_semiconductors_upper_and_lower_faces_from_the_field_in_its_middle_eV": [2.81, 2.91], "k_mesh": [4, 4, 1], "largest_force_eV_per_angstrom": 0.076, "relaxation_settled": true, "thickest_mixed_layer_angstrom": 0.0, "contact_atoms": 51, "contact_atoms_over_3.6_angstrom_from_the_semiconductors": 35, "structure_from_the_learned_potential": {"lattice_angstrom": [[3.106, 4.974, 0.0], [-9.318, 4.974, 0.0], [0.704, -1.782, 40.733]], "species": ["Au", "Au", "Au", "Au", "Au", "Au", "Au", "Sn", "Sn", "Au", "Au", "Al", "Al", "N", "Al", "N", "Al", "N", "N", "N", "N", "N", "Al", "N", "Al", "Al", "Al", "Al", "Al", "Al", "N", "Al", "N", "N", "N", "N", "N", "N", "N", "Al", "Al", "Al", "Al", "Al", "N", "Al", "N", "Al", "N", "Al", "N", "Al", "N", "Al", "N", "Al", "N", "Al", "N", "Al", "N", "Al", "N", "Al", "N", "Al", "N", "Al", "N", "Al", "N", "Al", "N", "Al", "N", "Al", "N", "Al", "N", "Al", "N", "Al", "N", "Al", "N", "Al", "N", "Al", "N", "Al", "N", "Al", "N", "Al", "N", "Al", "N", "Al", "N", "Al", "N", "Al", "N", "Al", "N", "Al", "N", "Al", "N", "Al", "N", "Al", "N", "Al", "N", "Al", "N", "Al", "N", "Al", "N", "Al", "N", "Al", "Al", "Al", "Al", "N", "N", "N", "N", "Al", "N", "N", "Al", "N", "N", "Al", "Al", "N", "Al", "Al", "N", "Al", "Al", "N", "N", "N", "N", "Al", "Al", "N", "N", "Al", "Al", "Au", "Sn", "Sn", "Au", "Sn", "Au", "Au", "Au", "Au", "Au", "Au", "Au", "Sn", "Sn", "Au", "Au", "Au", "Au", "Au", "Au", "Au", "Au", "Au", "Au", "Sn", "Sn", "Au", "Au", "Au", "Au", "Au", "Au", "Au", "Au", "Au", "Au", "Sn", "Sn", "Au", "Au"], "cartesian_positions_angstrom": [[-4.906, 3.022, -15.593], [-0.099, 0.684, -15.534], [-7.562, 7.901, -15.446], [0.935, 5.098, -13.711], [-7.315, 5.22, -13.636], [-4.554, 5.297, -13.634], [-1.808, 5.147, -13.625], [-3.06, 2.694, -13.354], [-5.86, 7.809, -13.328], [-2.945, 7.686, -13.22], [-0.093, 1.985, -13.083], [-0.003, 4.912, -11.23], [-3.123, 4.983, -11.206], [-3.119, 3.098, -11.189], [-6.223, 4.938, -11.189], [-6.195, 8.145, -11.212], [0.009, 0.09, -11.191], [-0.008, 3.066, -11.136], [-3.111, 8.076, -11.052], [-1.548, 5.561, -10.354], [-4.674, 5.59, -10.338], [1.528, 5.568, -10.332], [-7.748, 7.493, -10.33], [-7.746, 5.606, -10.315], [-1.549, 7.452, -10.301], [-1.571, 2.489, -10.309], [-4.67, 7.48, -10.29], [-4.662, 4.974, -8.507], [-1.553, 4.973, -8.513], [1.549, 4.979, -8.506], [1.563, 3.088, -8.531], [-7.763, 4.987, -8.499], [-1.561, 3.08, -8.523], [-4.649, 3.079, -8.515], [-4.673, 8.064, -8.509], [-3.107, 5.576, -7.639], [-0.003, 0.606, -7.632], [-0.004, 5.569, -7.63], [-6.21, 5.573, -7.625], [0.002, 2.503, -7.626], [-3.107, 7.475, -7.619], [-3.105, 2.494, -7.609], [-6.216, 7.473, -7.608], [-3.105, 4.989, -5.826], [-3.105, 3.09, -5.83], [-0.0, 4.985, -5.822], [0.001, 3.087, -5.837], [-6.211, 4.984, -5.82], [-3.106, 8.06, -5.833], [-0.001, 0.016, -5.823], [-6.213, 8.064, -5.829], [-4.659, 2.501, -4.931], [-1.553, 5.576, -4.931], [-1.553, 2.501, -4.931], [1.553, 5.576, -4.931], [-4.659, 7.475, -4.931], [-4.659, 5.576, -4.931], [1.553, 2.501, -4.931], [-7.765, 5.576, -4.931], [-1.553, 4.988, -3.138], [-1.553, 3.089, -3.138], [1.553, 4.988, -3.138], [1.553, 3.089, -3.138], [-4.659, 4.988, -3.138], [-4.659, 3.089, -3.138], [-7.765, 4.988, -3.138], [-4.659, 8.062, -3.138], [-3.106, 2.501, -2.242], [0.0, 5.576, -2.242], [0.0, 2.501, -2.242], [0.0, 0.602, -2.242], [-3.106, 7.475, -2.242], [-3.106, 5.576, -2.242], [-6.212, 7.475, -2.242], [-6.212, 5.576, -2.242], [0.0, 4.988, -0.448], [0.0, 3.089, -0.448], [0.0, 0.014, -0.448], [-6.212, 8.062, -0.448], [-3.106, 4.988, -0.448], [-3.106, 3.089, -0.448], [-6.212, 4.988, -0.448], [-3.106, 8.062, -0.448], [-1.553, 2.501, 0.448], [1.553, 5.576, 0.448], [1.553, 2.501, 0.448], [-7.765, 5.576, 0.448], [-4.659, 2.501, 0.448], [-1.553, 5.576, 0.448], [-4.659, 7.475, 0.448], [-4.659, 5.576, 0.448], [1.553, 4.988, 2.242], [1.553, 3.089, 2.242], [-7.765, 4.988, 2.242], [-4.659, 8.062, 2.242], [-1.553, 4.988, 2.242], [-1.553, 3.089, 2.242], [-4.659, 4.988, 2.242], [-4.659, 3.089, 2.242], [0.0, 2.501, 3.138], [0.0, 0.602, 3.138], [-6.212, 7.475, 3.138], [-6.212, 5.576, 3.138], [-3.106, 2.501, 3.138], [0.0, 5.576, 3.138], [-3.106, 7.475, 3.138], [-3.106, 5.576, 3.138], [0.0, 0.014, 4.931], [-6.212, 8.062, 4.931], [-6.212, 4.988, 4.931], [-3.106, 8.062, 4.931], [0.0, 4.988, 4.931], [0.0, 3.089, 4.931], [-3.106, 4.988, 4.931], [-3.106, 3.089, 4.931], [1.555, 2.5, 5.823], [-7.766, 5.575, 5.834], [-4.659, 7.477, 5.826], [-4.657, 5.578, 5.833], [-1.55, 2.499, 5.815], [1.55, 5.574, 5.835], [-4.661, 2.501, 5.818], [-1.554, 5.578, 5.836], [-7.769, 4.988, 7.616], [-4.654, 4.992, 7.614], [1.549, 4.981, 7.618], [-1.551, 4.989, 7.619], [-1.544, 3.091, 7.617], [-4.66, 3.093, 7.625], [1.559, 3.083, 7.636], [-4.658, 8.063, 7.642], [-3.098, 2.494, 8.471], [-6.207, 5.568, 8.514], [-0.01, 0.593, 8.52], [0.004, 2.488, 8.499], [-0.004, 5.575, 8.535], [-3.104, 5.584, 8.532], [-3.103, 7.474, 8.511], [-6.208, 7.464, 8.524], [-3.082, 3.12, 10.267], [-6.227, 4.98, 10.292], [-6.217, 9.943, 10.312], [0.004, 3.107, 10.316], [-3.105, 5.008, 10.319], [0.001, 4.988, 10.332], [-6.201, 8.052, 10.367], [-3.089, 8.055, 10.364], [-7.772, 5.591, 11.103], [1.552, 5.6, 11.174], [-1.551, 2.496, 11.156], [-1.488, 7.471, 11.152], [-4.686, 5.562, 11.198], [-1.553, 5.612, 11.206], [-7.777, 7.432, 11.222], [-4.646, 7.451, 11.26], [-7.812, 5.001, 13.237], [-4.968, 4.799, 13.261], [1.704, 5.364, 13.377], [-0.05, 2.939, 13.452], [-1.734, 5.479, 13.45], [-2.978, 2.897, 13.441], [-6.654, 7.749, 13.679], [-3.778, 7.326, 13.814], [-5.711, 5.972, 15.694], [-5.014, 9.074, 15.762], [-1.4, 3.618, 15.851], [-0.273, 6.261, 15.766], [0.637, 1.694, 16.717], [-4.08, 3.945, 16.812], [1.483, 4.422, 16.96], [-3.142, 6.982, 16.735], [-5.897, 7.622, 18.008], [-1.298, 5.14, 18.21], [-6.714, 4.785, 18.16], [-2.033, 2.136, 18.2], [-0.085, 0.292, 19.277], [-4.861, 2.771, 19.288], [-4.037, 5.669, 19.212], [0.547, 3.138, 19.384], [-4.474, 8.288, 20.542], [0.231, 5.76, 20.597], [-6.773, 6.401, 20.499], [-2.283, 3.766, 20.533], [-4.937, 4.448, 21.669], [-0.254, 1.839, 21.784], [-2.59, 6.471, 21.78], [2.141, 3.913, 21.818], [-5.271, 6.992, 23.087], [-0.926, 4.392, 22.954], [-3.16, 2.496, 22.941], [-7.653, 5.028, 22.817], [-3.556, 5.038, 24.286], [0.111, 2.416, 24.597], [-2.809, 8.277, 24.228], [1.467, 5.278, 24.196]]}, "structure_relaxed_in_r2scan": {"lattice_angstrom": [[3.106, 4.974, 0.0], [-9.318, 4.974, 0.0], [0.511, -1.739, 41.11]], "species": ["Au", "Au", "Au", "Au", "Au", "Au", "Au", "Sn", "Sn", "Au", "Au", "Al", "Al", "N", "Al", "N", "Al", "N", "N", "N", "N", "N", "Al", "N", "Al", "Al", "Al", "Al", "Al", "Al", "N", "Al", "N", "N", "N", "N", "N", "N", "N", "Al", "Al", "Al", "Al", "Al", "N", "Al", "N", "Al", "N", "Al", "N", "Al", "N", "Al", "N", "Al", "N", "Al", "N", "Al", "N", "Al", "N", "Al", "N", "Al", "N", "Al", "N", "Al", "N", "Al", "N", "Al", "N", "Al", "N", "Al", "N", "Al", "N", "Al", "N", "Al", "N", "Al", "N", "Al", "N", "Al", "N", "Al", "N", "Al", "N", "Al", "N", "Al", "N", "Al", "N", "Al", "N", "Al", "N", "Al", "N", "Al", "N", "Al", "N", "Al", "N", "Al", "N", "Al", "N", "Al", "N", "Al", "N", "Al", "N", "Al", "Al", "Al", "Al", "N", "N", "N", "N", "Al", "N", "N", "Al", "N", "N", "Al", "Al", "N", "Al", "Al", "N", "Al", "Al", "N", "N", "N", "N", "Al", "Al", "N", "N", "Al", "Al", "Au", "Sn", "Sn", "Au", "Sn", "Au", "Au", "Au", "Au", "Au", "Au", "Au", "Sn", "Sn", "Au", "Au", "Au", "Au", "Au", "Au", "Au", "Au", "Au", "Au", "Sn", "Sn", "Au", "Au", "Au", "Au", "Au", "Au", "Au", "Au", "Au", "Au", "Sn", "Sn", "Au", "Au"], "cartesian_positions_angstrom": [[-4.922, 3.204, -15.744], [-0.075, 0.739, -15.492], [-7.7, 8.052, -15.384], [0.962, 5.158, -13.645], [-7.27, 5.256, -13.649], [-4.485, 5.342, -13.591], [-1.749, 5.092, -13.601], [-3.115, 2.696, -13.348], [-5.886, 7.844, -13.35], [-2.873, 7.719, -13.316], [-0.079, 2.042, -13.061], [0.005, 4.904, -11.236], [-3.124, 4.997, -11.209], [-3.119, 3.112, -11.183], [-6.221, 4.937, -11.197], [-6.193, 8.172, -11.221], [-0.004, 0.121, -11.184], [-0.01, 3.066, -11.089], [-3.103, 8.081, -11.075], [-1.547, 5.571, -10.348], [-4.679, 5.605, -10.33], [1.522, 5.578, -10.303], [-7.741, 7.506, -10.33], [-7.741, 5.616, -10.309], [-1.554, 7.464, -10.312], [-1.577, 2.496, -10.303], [-4.663, 7.498, -10.314], [-4.663, 4.985, -8.523], [-1.554, 4.983, -8.528], [1.548, 4.985, -8.508], [1.568, 3.094, -8.515], [-7.763, 4.995, -8.512], [-1.565, 3.091, -8.506], [-4.65, 3.088, -8.51], [-4.671, 8.072, -8.511], [-3.108, 5.58, -7.636], [-0.001, 0.61, -7.626], [-0.007, 5.574, -7.623], [-6.209, 5.576, -7.621], [0.002, 2.508, -7.631], [-3.108, 7.481, -7.629], [-3.108, 2.501, -7.612], [-6.211, 7.477, -7.614], [-3.106, 4.991, -5.834], [-3.106, 3.092, -5.822], [-0.002, 4.985, -5.827], [0.001, 3.088, -5.83], [-6.211, 4.986, -5.826], [-3.106, 8.061, -5.83], [-0.0, 0.017, -5.829], [-6.212, 8.065, -5.823], [-4.659, 2.501, -4.931], [-1.553, 5.576, -4.931], [-1.553, 2.501, -4.931], [1.553, 5.576, -4.931], [-4.659, 7.475, -4.931], [-4.659, 5.576, -4.931], [1.553, 2.501, -4.931], [-7.765, 5.576, -4.931], [-1.553, 4.988, -3.138], [-1.553, 3.089, -3.138], [1.553, 4.988, -3.138], [1.553, 3.089, -3.138], [-4.659, 4.988, -3.138], [-4.659, 3.089, -3.138], [-7.765, 4.988, -3.138], [-4.659, 8.062, -3.138], [-3.106, 2.501, -2.242], [0.0, 5.576, -2.242], [0.0, 2.501, -2.242], [0.0, 0.602, -2.242], [-3.106, 7.475, -2.242], [-3.106, 5.576, -2.242], [-6.212, 7.475, -2.242], [-6.212, 5.576, -2.242], [0.0, 4.988, -0.448], [0.0, 3.089, -0.448], [0.0, 0.014, -0.448], [-6.212, 8.062, -0.448], [-3.106, 4.988, -0.448], [-3.106, 3.089, -0.448], [-6.212, 4.988, -0.448], [-3.106, 8.062, -0.448], [-1.553, 2.501, 0.448], [1.553, 5.576, 0.448], [1.553, 2.501, 0.448], [-7.765, 5.576, 0.448], [-4.659, 2.501, 0.448], [-1.553, 5.576, 0.448], [-4.659, 7.475, 0.448], [-4.659, 5.576, 0.448], [1.553, 4.988, 2.242], [1.553, 3.089, 2.242], [-7.765, 4.988, 2.242], [-4.659, 8.062, 2.242], [-1.553, 4.988, 2.242], [-1.553, 3.089, 2.242], [-4.659, 4.988, 2.242], [-4.659, 3.089, 2.242], [0.0, 2.501, 3.138], [0.0, 0.602, 3.138], [-6.212, 7.475, 3.138], [-6.212, 5.576, 3.138], [-3.106, 2.501, 3.138], [0.0, 5.576, 3.138], [-3.106, 7.475, 3.138], [-3.106, 5.576, 3.138], [0.0, 0.014, 4.931], [-6.212, 8.062, 4.931], [-6.212, 4.988, 4.931], [-3.106, 8.062, 4.931], [0.0, 4.988, 4.931], [0.0, 3.089, 4.931], [-3.106, 4.988, 4.931], [-3.106, 3.089, 4.931], [1.555, 2.5, 5.829], [-7.765, 5.575, 5.823], [-4.658, 7.475, 5.832], [-4.657, 5.577, 5.824], [-1.55, 2.499, 5.821], [1.551, 5.573, 5.827], [-4.661, 2.501, 5.826], [-1.552, 5.577, 5.827], [-7.766, 4.988, 7.616], [-4.652, 4.989, 7.617], [1.551, 4.984, 7.624], [-1.547, 4.99, 7.623], [-1.538, 3.091, 7.609], [-4.657, 3.09, 7.622], [1.566, 3.084, 7.627], [-4.653, 8.06, 7.633], [-3.09, 2.496, 8.481], [-6.208, 5.567, 8.498], [-0.004, 0.599, 8.503], [0.01, 2.496, 8.51], [0.001, 5.578, 8.524], [-3.102, 5.582, 8.513], [-3.1, 7.472, 8.525], [-6.202, 7.463, 8.531], [-3.066, 3.119, 10.253], [-6.234, 4.974, 10.292], [-6.204, 9.951, 10.305], [0.027, 3.121, 10.302], [-3.098, 5.005, 10.317], [0.003, 5.006, 10.347], [-6.183, 8.058, 10.345], [-3.089, 8.048, 10.356], [-7.772, 5.602, 11.091], [1.576, 5.624, 11.155], [-1.533, 2.534, 11.171], [-1.473, 7.46, 11.144], [-4.686, 5.541, 11.153], [-1.563, 5.611, 11.202], [-7.757, 7.438, 11.201], [-4.641, 7.42, 11.253], [-7.779, 5.004, 13.286], [-4.971, 4.793, 13.249], [1.77, 5.388, 13.326], [-0.272, 3.197, 13.513], [-1.824, 5.646, 13.544], [-3.056, 2.779, 13.452], [-6.901, 7.719, 13.643], [-4.092, 7.303, 13.838], [-6.034, 6.171, 15.885], [-4.998, 9.067, 15.883], [-1.644, 3.564, 16.036], [-0.523, 6.135, 16.044], [-0.002, 1.398, 16.845], [-4.374, 3.882, 16.621], [1.331, 3.934, 16.241], [-3.269, 6.883, 16.674], [-5.513, 7.698, 18.3], [-1.132, 4.882, 18.603], [-6.908, 5.185, 18.409], [-2.487, 2.28, 18.407], [-0.285, 0.47, 19.429], [-5.277, 2.551, 19.293], [-3.98, 5.161, 19.052], [1.08, 3.109, 19.027], [-4.357, 8.728, 20.749], [0.413, 5.645, 20.748], [-6.236, 6.546, 20.881], [-2.231, 3.535, 20.87], [-4.922, 3.612, 21.926], [0.332, 2.323, 21.656], [-3.433, 6.164, 21.642], [2.395, 4.203, 22.111], [-5.412, 7.172, 23.554], [-1.177, 5.01, 22.952], [-2.762, 2.491, 23.408], [-7.654, 5.333, 23.141], [-3.786, 5.006, 24.323], [-0.117, 2.395, 24.4], [-3.056, 8.478, 24.57], [1.134, 4.969, 24.649]]}}, {"contact_face": "(0001)", "contact_strains_percent": [5.0, -3.0], "area_angstrom2": 46.3, "formula": "Al54Au32N54Sn9", "electron_barrier_eV": 2.92, "hole_barrier_eV": 2.69, "interface_energy_J_per_m2": 1.58, "k_mesh": [6, 4, 1], "largest_force_eV_per_angstrom": 0.081, "relaxation_settled": true, "thickest_mixed_layer_angstrom": 0.0, "contact_atoms": 41, "contact_atoms_over_3.6_angstrom_from_the_semiconductors": 29, "structure_from_the_learned_potential": {"lattice_angstrom": [[0.0, 4.974, 0.0], [-9.318, 0.0, 0.0], [-3.261, -1.045, 41.741]], "species": ["Au", "Au", "Au", "Au", "Au", "Au", "Sn", "Au", "Au", "Sn", "Sn", "Au", "Al", "Al", "Al", "N", "N", "N", "N", "N", "Al", "N", "Al", "Al", "Al", "N", "N", "Al", "Al", "N", "N", "N", "N", "Al", "Al", "Al", "Al", "N", "Al", "N", "Al", "N", "Al", "N", "Al", "N", "Al", "N", "Al", "N", "Al", "N", "Al", "N", "Al", "N", "Al", "N", "Al", "N", "Al", "N", "Al", "N", "Al", "N", "Al", "N", "Al", "N", "Al", "N", "Al", "N", "Al", "N", "Al", "N", "Al", "N", "Al", "N", "Al", "N", "Al", "N", "Al", "N", "Al", "N", "Al", "N", "Al", "N", "Al", "N", "Al", "Al", "Al", "N", "N", "N", "N", "Al", "Al", "N", "N", "Al", "Al", "N", "Al", "Al", "N", "N", "N", "N", "Al", "N", "Al", "Al", "Sn", "Au", "Sn", "Au", "Au", "Au", "Au", "Au", "Au", "Au", "Au", "Au", "Au", "Sn", "Sn", "Au", "Au", "Au", "Au", "Au", "Au", "Au", "Au", "Au", "Au", "Sn", "Sn", "Au", "Au"], "cartesian_positions_angstrom": [[-7.726, 4.484, -16.463], [-4.287, 4.564, -16.41], [-5.98, 2.002, -16.323], [-2.861, 2.049, -16.295], [-1.353, 4.533, -16.321], [-9.189, 2.005, -16.324], [-6.01, 4.423, -14.331], [-8.651, 0.466, -13.772], [-2.334, 0.085, -13.7], [-0.181, 2.94, -13.382], [-3.377, 2.545, -13.318], [-6.097, 1.843, -13.137], [-3.067, 4.936, -11.195], [-9.286, 4.992, -11.185], [-6.209, 4.974, -11.168], [-0.028, 3.121, -11.18], [-3.13, 3.065, -11.161], [-6.224, 3.124, -11.156], [-4.633, 0.594, -10.349], [-1.53, 0.607, -10.335], [-7.769, 2.515, -10.331], [-7.759, 0.621, -10.314], [-1.564, 2.494, -10.31], [-4.685, 2.493, -10.302], [-4.652, 4.974, -8.509], [-7.774, 3.089, -8.529], [-1.557, 3.085, -8.525], [-1.547, 4.979, -8.503], [-7.765, 4.982, -8.498], [-4.662, 3.081, -8.516], [-6.207, 0.601, -7.635], [-3.102, 0.6, -7.634], [-9.318, 0.604, -7.626], [-6.218, 2.502, -7.619], [-0.002, 2.502, -7.617], [-3.109, 2.499, -7.616], [-6.21, 0.014, -5.824], [-6.214, 3.089, -5.835], [-3.105, 0.013, -5.824], [-3.106, 3.088, -5.833], [0.0, 0.014, -5.821], [-0.001, 3.089, -5.834], [-7.765, 2.501, -4.931], [-7.765, 0.602, -4.931], [-4.659, 2.501, -4.931], [-4.659, 0.602, -4.931], [-1.553, 2.501, -4.931], [-1.553, 0.602, -4.931], [-4.659, 0.014, -3.138], [-4.659, 3.089, -3.138], [-1.553, 0.014, -3.138], [-1.553, 3.089, -3.138], [-7.765, 0.014, -3.138], [-7.765, 3.089, -3.138], [-6.212, 2.501, -2.242], [-6.212, 0.602, -2.242], [-3.106, 2.501, -2.242], [-3.106, 0.602, -2.242], [0.0, 2.501, -2.242], [0.0, 0.602, -2.242], [-3.106, 0.014, -0.448], [-3.106, 3.089, -0.448], [0.0, 0.014, -0.448], [0.0, 3.089, -0.448], [-6.212, 0.014, -0.448], [-6.212, 3.089, -0.448], [-4.659, 2.501, 0.448], [-4.659, 0.602, 0.448], [-1.553, 2.501, 0.448], [-1.553, 0.602, 0.448], [-7.765, 2.501, 0.448], [-7.765, 0.602, 0.448], [-1.553, 0.014, 2.242], [-1.553, 3.089, 2.242], [-7.765, 0.014, 2.242], [-7.765, 3.089, 2.242], [-4.659, 0.014, 2.242], [-4.659, 3.089, 2.242], [-3.106, 2.501, 3.138], [-3.106, 0.602, 3.138], [0.0, 2.501, 3.138], [0.0, 0.602, 3.138], [-6.212, 2.501, 3.138], [-6.212, 0.602, 3.138], [0.0, 0.014, 4.931], [0.0, 3.089, 4.931], [-6.212, 0.014, 4.931], [-6.212, 3.089, 4.931], [-3.106, 0.014, 4.931], [-3.106, 3.089, 4.931], [-1.554, 2.502, 5.823], [-1.554, 0.603, 5.835], [-7.764, 2.501, 5.82], [-7.763, 0.603, 5.833], [-4.658, 2.501, 5.824], [-4.66, 0.603, 5.836], [-7.761, 4.988, 7.615], [-4.658, 4.988, 7.619], [-1.556, 4.99, 7.619], [-7.76, 3.09, 7.625], [-1.556, 3.09, 7.63], [-4.658, 3.089, 7.633], [-9.312, 0.603, 8.513], [-9.316, 2.495, 8.493], [-6.211, 2.493, 8.5], [-3.112, 0.602, 8.529], [-6.21, 0.599, 8.536], [-3.105, 2.495, 8.512], [-0.008, 4.991, 10.301], [-9.31, 3.106, 10.305], [-6.208, 4.984, 10.322], [-3.097, 4.992, 10.322], [-6.214, 3.094, 10.327], [-3.106, 3.102, 10.342], [-1.549, 0.634, 11.125], [-7.762, 0.614, 11.179], [-7.777, 2.491, 11.194], [-4.662, 0.615, 11.205], [-4.66, 2.493, 11.211], [-1.535, 2.481, 11.206], [-7.931, 0.242, 13.332], [-1.574, 0.251, 13.375], [-4.531, 0.273, 13.379], [-9.292, 2.774, 13.478], [-6.149, 2.915, 13.516], [-3.188, 2.804, 13.531], [-1.564, 3.514, 15.781], [-6.227, 0.905, 15.61], [-0.055, 0.979, 15.85], [-3.024, 0.99, 15.794], [-7.707, 3.382, 15.925], [-3.11, 2.676, 18.087], [-7.706, 0.213, 18.137], [-4.666, 0.141, 17.921], [-9.339, 2.722, 18.208], [-6.09, 2.636, 18.116], [-1.554, 0.179, 18.265], [-4.623, 3.454, 20.483], [-9.254, 0.968, 20.564], [-7.738, 3.459, 20.559], [-3.148, 0.97, 20.506], [-6.189, 0.947, 20.502], [-1.574, 3.447, 20.641], [-4.661, 0.168, 22.9], [-9.297, 2.668, 23.006], [-6.174, 2.661, 22.94], [-1.541, 0.25, 22.974], [-7.749, 0.196, 22.958], [-3.164, 2.645, 22.957]]}, "structure_relaxed_in_r2scan": {"lattice_angstrom": [[0.0, 4.974, 0.0], [-9.318, 0.0, 0.0], [-3.283, -1.007, 41.575]], "species": ["Au", "Au", "Au", "Au", "Au", "Au", "Sn", "Au", "Au", "Sn", "Sn", "Au", "Al", "Al", "Al", "N", "N", "N", "N", "N", "Al", "N", "Al", "Al", "Al", "N", "N", "Al", "Al", "N", "N", "N", "N", "Al", "Al", "Al", "Al", "N", "Al", "N", "Al", "N", "Al", "N", "Al", "N", "Al", "N", "Al", "N", "Al", "N", "Al", "N", "Al", "N", "Al", "N", "Al", "N", "Al", "N", "Al", "N", "Al", "N", "Al", "N", "Al", "N", "Al", "N", "Al", "N", "Al", "N", "Al", "N", "Al", "N", "Al", "N", "Al", "N", "Al", "N", "Al", "N", "Al", "N", "Al", "N", "Al", "N", "Al", "N", "Al", "Al", "Al", "N", "N", "N", "N", "Al", "Al", "N", "N", "Al", "Al", "N", "Al", "Al", "N", "N", "N", "N", "Al", "N", "Al", "Al", "Sn", "Au", "Sn", "Au", "Au", "Au", "Au", "Au", "Au", "Au", "Au", "Au", "Au", "Sn", "Sn", "Au", "Au", "Au", "Au", "Au", "Au", "Au", "Au", "Au", "Au", "Sn", "Sn", "Au", "Au"], "cartesian_positions_angstrom": [[-7.787, 4.483, -16.42], [-4.239, 4.53, -16.395], [-5.894, 2.064, -16.192], [-2.839, 1.983, -16.251], [-1.369, 4.449, -16.282], [-9.213, 1.953, -16.254], [-6.031, 4.49, -14.343], [-8.722, 0.445, -13.763], [-2.497, 0.169, -13.726], [-0.157, 2.934, -13.37], [-3.373, 2.647, -13.3], [-6.124, 1.894, -13.114], [-3.065, 4.957, -11.208], [-9.278, 4.998, -11.21], [-6.202, 4.994, -11.19], [-0.024, 3.127, -11.159], [-3.127, 3.088, -11.13], [-6.221, 3.141, -11.147], [-4.629, 0.608, -10.337], [-1.523, 0.614, -10.333], [-7.768, 2.523, -10.337], [-7.75, 0.629, -10.311], [-1.561, 2.501, -10.312], [-4.683, 2.507, -10.305], [-4.651, 4.982, -8.526], [-7.772, 3.095, -8.517], [-1.554, 3.09, -8.512], [-1.542, 4.985, -8.525], [-7.761, 4.989, -8.517], [-4.662, 3.089, -8.502], [-6.205, 0.604, -7.628], [-3.098, 0.602, -7.63], [-9.315, 0.605, -7.623], [-6.218, 2.505, -7.624], [0.0, 2.504, -7.624], [-3.107, 2.502, -7.623], [-6.211, 0.014, -5.832], [-6.213, 3.089, -5.826], [-3.105, 0.014, -5.833], [-3.106, 3.088, -5.826], [0.0, 0.014, -5.83], [-0.0, 3.089, -5.826], [-7.765, 2.501, -4.931], [-7.765, 0.602, -4.931], [-4.659, 2.501, -4.931], [-4.659, 0.602, -4.931], [-1.553, 2.501, -4.931], [-1.553, 0.602, -4.931], [-4.659, 0.014, -3.138], [-4.659, 3.089, -3.138], [-1.553, 0.014, -3.138], [-1.553, 3.089, -3.138], [-7.765, 0.014, -3.138], [-7.765, 3.089, -3.138], [-6.212, 2.501, -2.242], [-6.212, 0.602, -2.242], [-3.106, 2.501, -2.242], [-3.106, 0.602, -2.242], [0.0, 2.501, -2.242], [0.0, 0.602, -2.242], [-3.106, 0.014, -0.448], [-3.106, 3.089, -0.448], [0.0, 0.014, -0.448], [0.0, 3.089, -0.448], [-6.212, 0.014, -0.448], [-6.212, 3.089, -0.448], [-4.659, 2.501, 0.448], [-4.659, 0.602, 0.448], [-1.553, 2.501, 0.448], [-1.553, 0.602, 0.448], [-7.765, 2.501, 0.448], [-7.765, 0.602, 0.448], [-1.553, 0.014, 2.242], [-1.553, 3.089, 2.242], [-7.765, 0.014, 2.242], [-7.765, 3.089, 2.242], [-4.659, 0.014, 2.242], [-4.659, 3.089, 2.242], [-3.106, 2.501, 3.138], [-3.106, 0.602, 3.138], [0.0, 2.501, 3.138], [0.0, 0.602, 3.138], [-6.212, 2.501, 3.138], [-6.212, 0.602, 3.138], [0.0, 0.014, 4.931], [0.0, 3.089, 4.931], [-6.212, 0.014, 4.931], [-6.212, 3.089, 4.931], [-3.106, 0.014, 4.931], [-3.106, 3.089, 4.931], [-1.555, 2.501, 5.83], [-1.554, 0.602, 5.829], [-7.763, 2.5, 5.828], [-7.762, 0.602, 5.827], [-4.659, 2.501, 5.836], [-4.66, 0.601, 5.832], [-7.76, 4.988, 7.625], [-4.661, 4.989, 7.632], [-1.558, 4.991, 7.629], [-7.759, 3.089, 7.62], [-1.561, 3.09, 7.622], [-4.66, 3.088, 7.635], [-9.313, 0.606, 8.504], [-9.319, 2.499, 8.502], [-6.215, 2.497, 8.526], [-3.114, 0.603, 8.526], [-6.211, 0.6, 8.537], [-3.105, 2.499, 8.534], [-0.007, 4.994, 10.309], [-9.316, 3.112, 10.28], [-6.211, 4.988, 10.347], [-3.102, 4.996, 10.34], [-6.223, 3.098, 10.332], [-3.106, 3.106, 10.34], [-1.548, 0.645, 11.11], [-7.768, 0.618, 11.181], [-7.797, 2.495, 11.214], [-4.662, 0.62, 11.211], [-4.663, 2.495, 11.227], [-1.526, 2.489, 11.223], [-7.968, 0.239, 13.359], [-1.598, 0.271, 13.36], [-4.504, 0.297, 13.416], [-9.286, 2.765, 13.467], [-6.108, 2.918, 13.545], [-3.163, 2.808, 13.536], [-1.508, 3.529, 15.776], [-6.184, 0.869, 15.622], [-0.032, 1.014, 15.844], [-2.997, 0.944, 15.795], [-7.675, 3.375, 15.921], [-3.114, 2.674, 18.04], [-7.725, 0.186, 18.114], [-4.659, 0.134, 17.893], [-9.367, 2.686, 18.162], [-6.063, 2.617, 18.104], [-1.532, 0.144, 18.248], [-4.599, 3.406, 20.419], [-9.268, 0.986, 20.503], [-7.781, 3.457, 20.494], [-3.138, 0.953, 20.45], [-6.19, 0.912, 20.428], [-1.585, 3.447, 20.623], [-4.686, 0.126, 22.791], [-9.305, 2.682, 22.957], [-6.176, 2.661, 22.786], [-1.497, 0.268, 22.906], [-7.775, 0.22, 22.846], [-3.17, 2.586, 22.872]]}}], "notes_on_the_results": {"notes": ["the search could add or remove atoms at the chemical potentials given, as if from a reservoir, and the interface energy includes what that gained; had the two crystals been their only source, with pure elements left over, the same cells would give 1.62 J/m², or less if those elements reacted in turn"]}, "run_times": ["structure search with the learned potential PET-MAD, 5 runs (145 to 196 atoms): 554 to 987 s each on 16 vCPUs (AMD EPYC, Intel Xeon).", "r²SCAN relaxation in our DFT code, 4 runs (145 to 195 atoms): 426 to 945 s each on 16 vCPUs (Intel Xeon).", "r²SCAN single point in our DFT code (149 atoms): 981 s on 16 vCPUs (Intel Xeon).", "r²SCAN single point in our DFT code, 3 runs (145 to 195 atoms): 219 to 462 s each on 16 vCPUs (Intel Xeon)."]}